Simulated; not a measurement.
{"formula": "Nb12CuSn3", "space_group": "Pmmm", "property": "relaxed structure and formation energy", "method": {"name": "r²SCAN", "program": "dft", "known_error": "On alloys and other crystals with few anions or none in our tests, it missed measured formation enthalpies by 0.05 eV per atom and volumes by 1.5% on average. Its competing phases and elements may have used any of our builds. Put on one zero, their energies agreed within 0.13 meV per atom in nine of ten, but about one magnetic run in fifty ended in another state."}, "notes": ["A learned potential took the relaxation's first steps, and DFT finished it. No distortion of lower symmetry was looked for, except any that an order of spins or orbitals brings, so the crystal may be unstable against one.", "The values with spin–orbit coupling rest on a further run, with no atom moved. All the others leave it out.", "The hull is built from a list of measured and predicted phases of these elements, in the same method. Most of those were relaxed by a learned potential and then loosely by DFT, which in a few left the potential's cell as it was.", "In our tests the cohesive energies of 22 transition metals missed by 0.4 eV per atom on average, and a compound carries its elements' errors in proportion.", "The states at the Fermi level are averaged over about 0.1 eV.", "A label such as Nb1 counts that element's sites, in the structure's order.", "The formation energy is relative to bcc Nb, fcc Cu and grey Sn.", "Our list of phases has no other structure of this formula, so none was compared.", "r²SCAN puts grey tin, the reference for Sn, about 0.1 eV per atom too far below white tin, the metal (against the real difference in Mehl et al., arXiv:2010.07168). So a metal's formation energy can be about 0.1 eV too high for each Sn atom, as our fit to measured intermetallics also finds, with a wide scatter. That changes its energy above the hull only where elemental Sn is a competing phase."], "values": {"formation_energy_eV_per_atom": -0.126, "energy_above_hull_meV_per_atom": 45, "cohesive_energy_eV_per_atom": 5.81, "band_gap_eV": 0.0, "states_at_fermi_level_per_eV_per_atom": 1.23, "unenhanced_sommerfeld_coefficient_mJ_per_K2_per_mol_of_atoms": 2.89, "density_g_per_cm3": 8.77, "volume_Å3_per_atom": 18.15, "magnetic_order": "none", "formation_energy_with_spin_orbit_eV_per_atom": -0.127, "band_gap_with_spin_orbit_eV": 0.0, "states_at_fermi_level_with_spin_orbit_per_eV_per_atom": 1.22, "dimensions_of_bonding": 3, "is_polar": false, "nearest_neighbours_Å": {"Nb–Nb": 2.47, "Nb–Cu": 2.86, "Nb–Sn": 2.91}, "neighbours": {"Nb1 and Nb3": "10 Nb (2 at 2.47 to 2.73 and 8 at 3.13 to 3.22 Å), 2 Cu at 2.91 Å and 2 Sn at 2.96 to 2.97 Å", "Nb2 and Nb4": "10 Nb (2 at 2.57 to 2.72 and 8 at 3.22 to 3.31 Å) and 4 Sn at 2.91 to 2.96 Å", "Nb5": "10 Nb (2 at 2.60 to 2.64 and 8 at 3.13 to 3.31 Å), 1 Cu at 2.86 Å and 3 Sn (2 at 2.95 and 1 at 3.01 Å)", "Cu": "12 Nb (4 at 2.86 and 8 at 2.91 Å) [distorted icosahedron]", "Sn1": "12 Nb (4 at 2.95, 4 at 2.96 and 4 at 3.01 Å) [icosahedron]", "Sn2": "12 Nb at 2.91 to 2.97 Å [icosahedron]"}, "lowest_mixture_of_other_formulas": [{"formula": "Nb3Sn", "space_group": "Pm-3n", "share_of_atoms": 0.75, "formation_energy_eV_per_atom": -0.226, "structure_is_from": "the Materials Project"}, {"formula": "Nb", "share_of_atoms": 0.156}, {"formula": "NbCu2", "space_group": "P6/mmm", "share_of_atoms": 0.094, "formation_energy_eV_per_atom": -0.02, "structure_is_by_analogy": true}], "energy_above_that_mixture_meV_per_atom": 45}, "structure": {"cell": {"a": 5.246, "b": 5.262, "c": 10.523}, "sites": [["Nb", "2m", 0, 0.2598, 0], ["Nb", "2n", 0, 0.244, 0.5], ["Nb", "2s", 0.5, 0, 0.1172], ["Nb", "2s", 0.5, 0, 0.3707], ["Nb", "4x", 0.2519, 0.5, 0.2419], ["Cu", "1f", 0.5, 0.5, 0], ["Sn", "1h", 0.5, 0.5, 0.5], ["Sn", "2q", 0, 0, 0.2499]], "relaxed_in": "r²SCAN", "before_relaxation": {"source": "a calculated one from the Alexandria database", "space_group": "Pmmm", "cell": {"a": 5.294, "b": 5.296, "c": 10.559}, "sites": [["Nb", "2m", 0, 0.2587, 0], ["Nb", "2n", 0, 0.2472, 0.5], ["Nb", "2s", 0.5, 0, 0.1192], ["Nb", "2s", 0.5, 0, 0.3711], ["Nb", "4x", 0.2507, 0.5, 0.2421], ["Cu", "1f", 0.5, 0.5, 0], ["Sn", "1h", 0.5, 0.5, 0.5], ["Sn", "2q", 0, 0, 0.2507]]}}, "notes_on_the_results": {"notes": ["No lower state came from starting with parallel or opposed spins."]}, "run_times": {"relaxation_and_ground_state": ["The learned potential PET-MAD, first guess at the structure, which DFT may not use (16 atoms): 18 s on 4 vCPUs (AMD EPYC).", "r²SCAN single point, 2 runs (16 atoms): 32 s (144 k-points, light settings) and 37 s (36 k-points, spin-polarised) on 4 vCPUs (Intel Xeon).", "r²SCAN single point, 21 runs (16 atoms): from 13 s to 48 s (both of those: 144 k-points, spin-polarised, light settings) on 16 vCPUs, summing to 8.1 min.", "r²SCAN relaxation (16 atoms, 144 k-points, 6 steps): 13 s on 16 vCPUs (AMD EPYC).", "r²SCAN single point with band energies (16 atoms, 180 k-points, bands at 162 k-points): 32 s on 16 vCPUs (Intel Xeon).", "r²SCAN single point with density of states (16 atoms, 64 k-points, 512-point k-mesh for the density of states): 10 s on 16 vCPUs (AMD EPYC).", "r²SCAN+SOC single point with density of states (16 atoms, 64 k-points, 512-point k-mesh for the density of states): 33 s on 16 vCPUs (AMD EPYC).", "Together these used 2.6 vCPU-hours."]}}